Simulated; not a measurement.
{"formula": "AgNp4O12", "space_group": "P-1", "property": "effective masses", "method": {"name": "r²SCAN without spin–orbit coupling or phonons, as the bare bands' conductivity masses, averaged over each edge's carriers at 300 K", "program": "The DFT code and BoltzTraP2 26.3.1"}, "notes": ["A carrier's mass is the harmonic mean over directions.", "The distance to the next band is the least at one k-point, among the states within 0.1 eV of the edge.", "A density-of-states mass is that of one band with both spins which would hold as many carriers.", "The moments are held in their order, which a real crystal may have lost at 300 K. Another order, even of nearly the same energy, can halve or double a heavy mass.", "Values are capped at 50 mₑ. A heavier mass is only rough, and the interpolation's noise can make it far too light.", "In reality an actinide's 5f bands are much changed by spin–orbit coupling and by correlation, which are left out, so the figures for any edge that is made of them are only a rough guide.", "Coordinates of k are in the reciprocal axes of the conventional cell.", "The remaining notes are on the crystal's structure and ground state.", "A partly filled 5f shell has several states in r²SCAN, and a calculation can end in one that is up to 0.1 eV per atom above the lowest, with another gap and another ranking of the magnetic orders. An order of the 5f electrons can distort a crystal far more here than it really does: in our tests it strained a cubic one by 3.5%.", "The ground state's moments on neptunium are the spins alone, without the orbital moments that spin–orbit coupling brings. The real moments on neptunium, and their order, may be quite different, or they may vanish.", "r²SCAN puts the filled 5f levels of neptunium too high and the empty ones too low, so the real gap may be much wider than r²SCAN's, as it was by 1.5 to 2 eV in our tests of three dioxides.", "With spin–orbit coupling a gap in r²SCAN is usually too narrow, so it needn't be nearer the real one than the gap without.", "r²SCAN can choose the wrong magnetic order, or give one to a crystal that really has none."], "caution": "Some of these results are doubtful; see the notes after them.", "values": {"electron_mass_mₑ": 2.9, "electron_masses_by_direction_mₑ": {"along [101]": 1.8, "at 2° from [011]": 2.2, "along [110]": 26}, "electron_density_of_states_mass_mₑ": 3.0, "effective_density_of_conduction_states_at_300_K_per_cm3": 1.3e+20, "conduction_bottom_at": "Γ", "distance_to_the_next_conduction_band_of_its_spin_eV": 0.03, "distance_to_the_conduction_bottom_of_the_other_spin_eV": 0.04, "hole_mass_mₑ": 18, "hole_masses_by_direction_mₑ": {"at 9° from the normal to the bc plane": 12, "at 5° from [01−1]": 14, "at 8° from [011]": "over 50"}, "hole_density_of_states_mass_mₑ": 9.5, "effective_density_of_valence_states_at_300_K_per_cm3": 7.4e+20, "valence_top_at": "zone-boundary point k = (0.5, 0, 0)", "distance_to_the_next_valence_band_of_its_spin_eV": 0.18, "distance_to_the_valence_top_of_the_other_spin_eV": 0.46}, "structure": {"cell": {"a": 7.061, "b": 7.102, "c": 7.108, "alpha": 109.11, "beta": 109.24, "gamma": 108.52}, "sites": [["Ag", "1a", 0, 0, 0], ["Np", "1b", 0, 0, 0.5], ["Np", "1c", 0, 0.5, 0], ["Np", "1d", 0.5, 0, 0], ["Np", "1h", 0.5, 0.5, 0.5], ["O", "2i", 0.0304, 0.727, 0.2733], ["O", "2i", 0.1854, 0.4076, 0.1844], ["O", "2i", 0.202, 0.9924, 0.7998], ["O", "2i", 0.2629, 0.2147, 0.5341], ["O", "2i", 0.3238, 0.7784, 0.0478], ["O", "2i", 0.4596, 0.7231, 0.6905]], "relaxed_in": "r²SCAN", "starting_structure": "a calculated one from the Alexandria database"}, "ground_state": {"method": "r²SCAN", "program": "dft", "energy_above_hull_meV_per_atom": 6, "magnetic_order": "ferrimagnetic"}, "notes_on_the_results": {"notes": ["Spin–orbit coupling, which is left out, takes much of r²SCAN's gap, so the real masses may be far from these, and even several times lighter.", "Holes, whose edge lies at the zone-boundary point k = (0.5, 0, 0): 12.1 mₑ at 9° from the normal to the bc plane, 14.2 at 5° from [01−1] and 100 at 8° from [011], with a harmonic mean of 18.4. Their density-of-states mass, that of one band with both spins which would hold as many carriers as all their valleys do, is 9.52 mₑ. At the edge's own wavevector, the next band of its spin lies 0.23 eV lower. Among the states within 0.1 eV of the edge, that vertical distance falls to about 0.18 eV. The other spin's edge lies about 0.46 eV lower.", "HSE06 puts the valence top at zone-boundary point k = (0.5, 0.5, −0.5), so the holes' masses may differ from these.", "The gap of these bands, 0.84 eV, is well under HSE06's, 2.48, so their edges may be other states than the real ones, or have other shapes.", "The remaining notes are on the crystal's structure and ground state.", "The crystal's relaxation began in space group I4/mmm with 17 atoms in the primitive cell, and didn't keep that symmetry.", "Against the structure on which the magnetic orders were first compared, the lowest one's relaxation strains the crystal by up to 2.9% and shifts atoms by up to 0.24 Å."], "on_the_method": {"known_error": "We have no test on magnets or on bands as narrow as its holes', whose masses depend strongly on the functional, and whose real carriers often hop as small polarons."}}, "run_times": {"this_property": ["r²SCAN single point with band energies, 5 runs (17 atoms, 180 k-points, spin-polarised): from 83 s (bands at 95 k-points) to 4.2 min (bands at 305 k-points) on 16 vCPUs (Intel Xeon), summing to 13 min.", "BoltzTraP2, band interpolation and Boltzmann transport (17 atoms, 14 bands, 472 irreducible k-points): 8 s on 4 vCPUs (AMD EPYC).", "Together these used 3.6 vCPU-hours."]}}